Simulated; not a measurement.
{"formula": "MnPdAuZn", "space_group": "I-4m2", "property": "Bader charges", "method": {"name": "r²SCAN, with Bader's analysis of the density", "program": "our DFT code", "known_error": "In our tests on over 100 crystals, our DFT code's and VASP's mean charges of an element differed by 0.01 e in the median, and by about 0.3 e at most, in perchlorates, where our DFT code's match a calculation with all the electrons."}, "notes": ["A Bader charge is not an oxidation state: in a salt it's usually smaller, and in an alloy it also counts how the atoms share the space.", "Our own script averages the atoms' charges, and gives any maximum of the density on a bond between two like atoms of a non-metal or metalloid to those atoms.", "Electrons between the atoms, as in an electride, count as an atom's unless the density has a maximum there.", "The values leave out spin–orbit coupling.", "The remaining notes are on the crystal's structure and ground state.", "A non-collinear magnetic order, of which none was calculated, may be lower.", "r²SCAN can give a metal moments that are too large, or that the real one lacks, and can choose the wrong order."], "caution": "The crystal's structure or ground state is in some doubt; see the notes after the results.", "structure": {"cell": {"a": 4.005, "c": 7.527}, "sites": [["Mn", "2a", 0, 0, 0], ["Pd", "2c", 0, 0.5, 0.25], ["Au", "2d", 0, 0.5, 0.75], ["Zn", "2b", 0, 0, 0.5]], "relaxed_in": "r²SCAN", "starting_structure": "a calculated one from the Alexandria database"}, "values": {"mean_charges_e": {"Mn": 0.9, "Pd": -0.49, "Au": -0.81, "Zn": 0.4}, "mean_basin_volumes_Å3": {"Mn": 11.1, "Pd": 17.2, "Au": 20.0, "Zn": 12.0}}, "ground_state": {"method": "r²SCAN", "program": "our DFT code", "energy_above_hull_meV_per_atom": 64, "magnetic_order": "ferromagnetic", "kind_of_order_is_decided_in_this_method": false}, "notes_on_the_results": {"notes": ["The remaining notes are on the crystal's structure and ground state.", "The magnetic order is undecided, since the lowest states are too close to rank with confidence."]}, "run_times": {"this_property": ["Our DFT code, r²SCAN single point with Bader charges (4 atoms, 4,800 k-points, spin-polarised): 50 s on 16 vCPUs (AMD EPYC)."]}}